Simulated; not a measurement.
{"formula": "Y7SbS5", "space_group": "Cmcm", "property": "Bader charges", "method": {"name": "r²SCAN, with Bader's analysis of an all-electron density by linearised augmented plane waves (LAPW), on the structure that was relaxed by PAW", "program": "The DFT code, after a first analysis in the DFT code", "known_error": "LAPW is used since a first analysis by PAW showed a very flat density between the atoms. There a small change of the density can create, remove or multiply the electrons outside the atoms, and the DFT code warns that even a small error or strain can change an atom's charge by over 1 e. We give no figure for LAPW's own error, and these values are for one functional, one volume and one k-mesh, and for its default basis. A larger basis can still change or remove a faint maximum."}, "notes": ["Sites are numbered by element in the order of the structure's list, and are given only where an element's atoms differ by 0.05 e or more.", "A Bader charge is not an oxidation state: in a salt it's usually smaller, and in an alloy it also counts how the atoms share the space.", "Our own script averages the atoms' charges, and gives any maximum of the density on a bond between two like atoms of a non-metal or metalloid to those atoms.", "Electrons between the atoms, as in an electride, count as an atom's unless the density has a maximum there.", "The values leave out spin–orbit coupling."], "structure": {"cell": {"a": 3.981, "b": 12.915, "c": 23.277}, "sites": [["Y", "4c", 0, 0.4771, 0.25], ["Y", "8f", 0, 0.0969, 0.6136], ["Y", "8f", 0, 0.1759, 0.1729], ["Y", "8f", 0, 0.3623, 0.5366], ["Sb", "4c", 0, 0.7994, 0.25], ["S", "4a", 0, 0, 0], ["S", "8f", 0, 0.2739, 0.0701], ["S", "8f", 0, 0.4575, 0.6399]], "relaxed_in": "r²SCAN", "starting_structure": "a calculated one from the Alexandria database"}, "values": {"mean_charges_e": {"Y": 1.55, "Sb": -2.18, "S": -1.74}, "charges_of_unlike_sites_e": {"Y1": 1.38, "Y2": 1.65, "Y3": 1.32, "Y4": 1.77, "S1": -1.61, "S2": -1.75, "S3": -1.78}, "mean_basin_volumes_Å3": {"Y": 17.3, "Sb": 42.2, "S": 27.2}}, "ground_state": {"method": "r²SCAN", "program": "dft", "energy_above_hull_meV_per_atom": 4, "magnetic_order": "none"}, "notes_on_the_results": {"notes": ["LAPW finds no maxima of the density that belong to no atom, but a small change of the density could create some.", "A run by PAW on the same build, with a cutoff of 700 eV, has no electrons outside the atoms, and the same charges within 0.01 e."]}, "run_times": {"this_property": ["r²SCAN single point with Bader charges (26 atoms, 216 k-points): 39 s on 16 vCPUs (AMD EPYC).", "r²SCAN all-electron LAPW single point with Bader charges (26 atoms, 216 k-points): 14 min on 4 vCPUs (Intel Xeon).", "r²SCAN single point with Bader charges (26 atoms, 216 k-points, 700 eV cutoff): 4.6 min on 4 vCPUs (Intel Xeon).", "Together these used 85 vCPU-minutes."]}}